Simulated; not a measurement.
{"material": "amorphous SiO₂/largely crystalline HfO₂ with an oxide layer of 75% Mg and 25% Sc", "family": "dipole layers between amorphous silica and largely crystalline hafnia", "design": {"dopant": "Mg", "codopant": "Sc", "share": 25}, "added_cations_1e14_per_cm2": {"Mg": 5.44, "Sc": 1.81}, "method": "Learned potentials made this structure. NEP89 quenched the two films, and PET-MAD relaxed them, and then, with every mass set to 25 u, melted the middle of the stack at 5000 K, held it at 3200 K for 4.5 ps, cooled it to 1400 K in 9 ps and then to 100 K, and relaxed it. r²SCAN at 500 eV (PAW, Γ point, dipole correction) then relaxed it for up to 12 steps, towards 0.12 eV/Å. Atoms tagged 0 stayed where the potentials put them, and those tagged 2 moved as one body. The undoped stacks' and crystalline oxides' values were calculated beforehand in the DFT code, with the same PAW files. A threshold shift is the vacuum step of a blank, which is the same stack with a layer of HfO₂, less this stack's.", "check_against_measurements": "This method missed its check: for six elements, differences between mean shifts were 0.32 V off, where 0.25 was allowed and predicting no change gives 0.44. That supports a large change's direction, and not its size. The other quantities are unchecked. Measured with Sc alone, in other stacks: −0.05 V for a whole film of its oxide, with fixed charge taken out (Adachi et al., ECS Transactions 11(4), 157, 2007).", "limits": "There is no silicon channel, gate metal or fixed charge, and the layer was put at the interface by hand. The potentials have no explicit long-range electrostatics. PET-MAD's energies favour large dipoles more than r²SCAN's do, so it probably exaggerates differences between layers. The slab's free faces can set its gap. The melt's height is fixed by an assumed volume for each oxide, which the added thickness mostly repeats.", "note": "This is one small glass. Its step scatters from glass to glass by 0.6 to 1.2 V, depending on the layer, so only the mean of many is a prediction. A state's shares are as the DFT code divides it among the atoms, and another division would give other shares.", "zero_of_the_shifts": "The blank only adds HfO₂ to HfO₂, which should shift nothing, yet its vacuum step lies 0.26 ± 0.05 V from that of the stack with no layer, for an unknown cause. So the zero of these shifts is unsure by about that much, and those from the blank were mostly more negative than the measured ones.", "threshold_shift_of_all_cells_V": {"mean": -0.385, "standard_error": 0.079, "cells": 128, "mean_from_the_stack_with_no_layer": -0.121}, "r2SCAN": {"vacuum_step_hafnia_less_silica_eV": -1.47, "slab_gap_eV": 4.272, "highest_filled_state_shares": {"O": 0.95, "Si": 0.03, "Hf": 0.01, "Mg": 0.01, "Sc": 0.0}, "lowest_empty_state_shares": {"O": 0.41, "Si": 0.0, "Hf": 0.58, "Mg": 0.01, "Sc": 0.0}, "threshold_shift_V": -0.207, "largest_force_left_eV_per_angstrom": 0.093, "dopants": {"Mg": {"effective_coordination_number": 4.23, "oxygen_bond_angstrom": 2.013, "share_of_its_oxygens_on_Si": 0.33, "share_of_its_oxygens_on_Hf": 0.76}, "Sc": {"effective_coordination_number": 5.52, "oxygen_bond_angstrom": 2.136, "share_of_its_oxygens_on_Si": 0.1, "share_of_its_oxygens_on_Hf": 0.8}}, "Si_O_Si_bridges": 43, "oxygens_on_one_Si": 10, "O_O_bonds": 0}, "structure_from_the_learned_potentials": {"cell_angstrom": [10.5, 10.5, 28.0], "elements": "O O O O Si O O Si Si Si O O Si O O O O Si Si O O O O O Si Si O Si O O O O O Si Si Si O Si Si Si Si O O O O O O Si O O O O O O O O O O Si Si Si O O Si O O Si O O O Si O O O Hf O O Hf O O O Hf O O Hf O Hf Hf O O O O Hf Hf Hf O O O Hf Hf O O O O O O O Hf Hf Hf Hf O O Hf Hf O O O O Hf O O Hf Hf O Hf O Hf O O O Hf O O O O O O Hf O O O O O Mg Sc O O O Mg Sc O Mg O O O Mg O O Mg Mg", "tags": "01001011111001110110111010011010100000000111001001101010000100000110111021211212122221222112111221122222221111111222111112112112121212122222121111111111111111111", "positions_angstrom": [[6.782, 2.084, 7.424], [10.147, 8.316, 10.571], [2.41, 1.189, 8.221], [6.141, 0.869, 5.184], [1.711, 6.228, 11.947], [6.708, 7.78, 6.452], [5.219, 7.214, 12.186], [10.409, 2.208, 10.842], [10.213, 5.04, 9.748], [5.55, 8.709, 12.706], [4.293, 4.739, 16.599], [4.824, 8.987, 5.305], [7.979, 6.825, 6.871], [5.429, 1.932, 12.246], [4.79, 5.734, 10.116], [0.989, 5.485, 10.675], [10.348, 5.186, 8.106], [2.833, 1.988, 9.603], [8.755, 7.557, 9.802], [9.706, 1.882, 7.826], [10.23, 1.998, 12.432], [9.488, 1.277, 15.213], [8.994, 6.0, 10.188], [5.014, 4.557, 7.621], [5.205, 0.868, 11.064], [10.426, 5.354, 6.49], [1.465, 5.712, 6.039], [3.748, 3.397, 15.773], [1.89, 9.285, 9.431], [2.702, 5.34, 8.316], [1.459, 2.234, 10.406], [10.083, 3.88, 5.934], [9.779, 3.56, 10.226], [9.359, 0.531, 8.661], [7.016, 2.098, 5.811], [4.957, 0.007, 5.912], [5.346, 5.989, 5.362], [6.513, 0.741, 8.281], [1.21, 9.049, 7.944], [5.143, 7.518, 5.972], [9.977, 2.309, 6.28], [7.646, 8.219, 10.689], [7.697, 9.592, 16.73], [2.146, 7.727, 11.452], [9.336, 6.486, 5.995], [7.905, 10.429, 8.3], [3.678, 0.953, 10.53], [2.366, 6.455, 7.189], [0.948, 1.643, 5.945], [5.493, 9.858, 11.566], [6.153, 1.164, 9.786], [7.331, 5.355, 7.06], [1.196, 9.974, 12.078], [8.602, 1.874, 5.471], [3.7, 3.364, 9.478], [1.222, 7.476, 7.735], [6.362, 3.542, 5.411], [3.753, 7.246, 6.835], [2.174, 0.802, 6.625], [4.686, 5.758, 11.763], [5.979, 4.816, 6.341], [10.334, 9.829, 8.22], [5.356, 10.391, 7.51], [4.13, 4.898, 8.937], [1.809, 9.721, 6.597], [3.143, 5.506, 12.214], [5.62, 3.182, 13.288], [3.577, 0.885, 5.805], [9.594, 0.925, 10.207], [5.548, 4.569, 12.413], [1.19, 8.89, 10.844], [8.545, 7.534, 8.19], [7.601, 5.59, 20.989], [7.426, 4.5, 16.998], [2.349, 6.71, 21.286], [2.216, 6.878, 19.112], [7.606, 1.756, 17.152], [9.351, 1.458, 21.287], [9.429, 6.92, 19.093], [7.599, 8.117, 20.797], [7.023, 8.663, 13.454], [4.099, 4.126, 22.386], [4.091, 2.869, 20.803], [5.849, 8.082, 22.749], [2.349, 1.461, 21.287], [9.309, 9.529, 18.871], [5.851, 6.708, 21.281], [4.098, 9.375, 22.384], [2.352, 5.276, 22.816], [4.292, 3.173, 14.289], [0.668, 1.501, 17.203], [0.596, 8.116, 20.8], [7.586, 8.443, 18.744], [0.486, 8.208, 18.597], [4.121, 2.971, 18.745], [5.852, 5.274, 22.81], [0.597, 2.867, 20.805], [4.162, 9.782, 16.875], [10.43, 0.441, 13.658], [5.85, 1.458, 21.286], [9.35, 2.831, 22.758], [2.347, 8.083, 22.755], [5.849, 0.022, 22.812], [2.35, 0.024, 22.814], [4.099, 0.344, 20.994], [7.599, 2.866, 20.802], [9.509, 4.142, 18.605], [7.602, 8.079, 15.372], [7.535, 3.129, 18.643], [0.654, 2.808, 18.756], [4.08, 8.589, 18.66], [5.879, 7.146, 15.581], [5.826, 7.004, 19.107], [0.599, 9.372, 22.384], [7.6, 9.371, 22.383], [9.35, 0.021, 22.814], [4.184, 2.182, 16.814], [2.198, 9.399, 18.522], [5.897, 9.539, 18.799], [5.89, 5.893, 17.38], [1.64, 0.699, 14.618], [7.6, 0.342, 20.996], [2.463, 5.723, 17.409], [9.274, 5.524, 17.062], [9.349, 8.08, 22.752], [9.316, 0.43, 17.308], [2.305, 4.178, 18.608], [7.601, 4.124, 22.382], [5.787, 1.76, 19.111], [9.348, 5.274, 22.812], [5.722, 4.287, 18.8], [0.6, 4.123, 22.389], [2.429, 1.762, 19.23], [5.848, 2.834, 22.754], [2.208, 8.578, 15.164], [0.6, 0.34, 20.994], [0.602, 5.588, 20.996], [2.348, 2.833, 22.759], [9.351, 6.707, 21.282], [4.091, 8.118, 20.8], [9.814, 4.028, 15.895], [4.098, 5.592, 20.995], [9.354, 1.664, 19.108], [0.7, 6.584, 16.931], [5.784, 0.525, 17.42], [2.063, 10.22, 16.577], [0.857, 6.428, 13.298], [2.178, 3.811, 15.852], [0.175, 9.329, 16.78], [2.628, 9.701, 13.499], [0.424, 7.593, 14.84], [7.668, 7.018, 17.307], [0.647, 2.652, 15.522], [4.443, 9.15, 13.792], [6.926, 3.056, 14.14], [3.962, 7.104, 17.254], [4.195, 8.249, 15.524], [9.092, 6.785, 15.282], [9.699, 9.044, 13.842], [8.618, 8.512, 12.283], [8.182, 2.919, 15.494]]}, "structure_after_r2SCAN": {"cell_angstrom": [10.5, 10.5, 28.0], "elements": "O O O O Si O O Si Si Si O O Si O O O O Si Si O O O O O Si Si O Si O O O O O Si Si Si O Si Si Si Si O O O O O O Si O O O O O O O O O O Si Si Si O O Si O O Si O O O Si O O O Hf O O Hf O O O Hf O O Hf O Hf Hf O O O O Hf Hf Hf O O O Hf Hf O O O O O O O Hf Hf Hf Hf O O Hf Hf O O O O Hf O O Hf Hf O Hf O Hf O O O Hf O O O O O O Hf O O O O O Mg Sc O O O Mg Sc O Mg O O O Mg O O Mg Mg", "tags": "01001011111001110110111010011010100000000111001001101010000100000110111021211212122221222112111221122222221111111222111112112112121212122222121111111111111111111", "positions_angstrom": [[6.782, 2.084, 7.424], [10.091, 8.301, 10.526], [2.41, 1.189, 8.221], [6.141, 0.869, 5.184], [1.648, 6.157, 11.912], [6.708, 7.78, 6.452], [5.145, 7.132, 12.207], [10.367, 2.237, 10.808], [10.147, 5.012, 9.729], [5.446, 8.67, 12.581], [4.131, 4.598, 16.261], [4.824, 8.987, 5.305], [7.979, 6.825, 6.871], [5.476, 1.76, 12.221], [4.765, 5.78, 10.082], [0.93, 5.4, 10.655], [10.348, 5.186, 8.106], [2.799, 2.015, 9.593], [8.719, 7.529, 9.786], [9.706, 1.882, 7.826], [10.21, 2.05, 12.402], [9.303, 1.147, 15.008], [8.942, 5.979, 10.182], [5.014, 4.557, 7.621], [5.143, 0.788, 10.997], [10.426, 5.354, 6.49], [1.465, 5.712, 6.039], [3.516, 3.288, 15.466], [1.895, 9.265, 9.421], [2.702, 5.34, 8.316], [1.41, 2.302, 10.352], [10.083, 3.88, 5.934], [9.664, 3.536, 10.172], [9.359, 0.531, 8.661], [7.016, 2.098, 5.811], [4.957, 0.007, 5.912], [5.346, 5.989, 5.362], [6.513, 0.741, 8.281], [1.21, 9.049, 7.944], [5.143, 7.518, 5.972], [9.977, 2.309, 6.28], [7.567, 8.189, 10.615], [7.468, 9.464, 16.521], [2.068, 7.651, 11.393], [9.336, 6.486, 5.995], [7.905, 10.429, 8.3], [3.606, 0.972, 10.541], [2.366, 6.455, 7.189], [0.948, 1.643, 5.945], [5.365, 9.735, 11.371], [6.108, 1.162, 9.763], [7.331, 5.355, 7.06], [1.144, 9.952, 11.984], [8.602, 1.874, 5.471], [3.699, 3.368, 9.479], [1.222, 7.476, 7.735], [6.362, 3.542, 5.411], [3.753, 7.246, 6.835], [2.174, 0.802, 6.625], [4.62, 5.7, 11.713], [5.979, 4.816, 6.341], [10.334, 9.829, 8.22], [5.356, 10.391, 7.51], [4.13, 4.898, 8.937], [1.809, 9.721, 6.597], [3.085, 5.442, 12.164], [5.502, 3.094, 13.154], [3.577, 0.885, 5.805], [9.587, 0.91, 10.214], [5.468, 4.451, 12.243], [1.146, 8.834, 10.794], [8.545, 7.534, 8.19], [7.386, 5.358, 20.701], [7.261, 4.368, 16.771], [2.134, 6.477, 20.998], [2.033, 6.659, 18.836], [7.43, 1.605, 16.915], [9.136, 1.225, 20.999], [9.249, 6.698, 18.787], [7.384, 7.884, 20.509], [6.919, 8.675, 13.319], [3.884, 3.893, 22.098], [3.876, 2.636, 20.515], [5.635, 7.849, 22.461], [2.134, 1.228, 20.999], [9.13, 9.318, 18.608], [5.636, 6.475, 20.993], [3.884, 9.142, 22.096], [2.137, 5.043, 22.528], [4.078, 3.033, 13.997], [0.49, 1.364, 16.951], [0.382, 7.883, 20.512], [7.401, 8.269, 18.498], [0.322, 8.023, 18.326], [3.883, 2.724, 18.453], [5.638, 5.041, 22.521], [0.383, 2.634, 20.516], [4.012, 9.651, 16.702], [10.34, 0.386, 13.49], [5.636, 1.226, 20.998], [9.136, 2.598, 22.469], [2.132, 7.85, 22.467], [5.635, -0.21, 22.524], [2.136, -0.208, 22.525], [3.884, 0.111, 20.705], [7.384, 2.633, 20.513], [9.257, 3.965, 18.417], [7.416, 7.932, 15.177], [7.309, 2.973, 18.385], [0.427, 2.671, 18.481], [3.895, 8.38, 18.415], [5.692, 7.009, 15.317], [5.591, 6.785, 18.83], [0.385, 9.139, 22.096], [7.386, 9.138, 22.094], [9.136, -0.212, 22.526], [3.804, 2.037, 16.5], [2.013, 9.204, 18.293], [5.718, 9.322, 18.613], [5.686, 5.71, 17.095], [1.511, 0.713, 14.476], [7.386, 0.109, 20.707], [2.276, 5.542, 17.083], [9.08, 5.412, 16.877], [9.134, 7.847, 22.464], [9.148, 0.275, 17.062], [2.1, 3.982, 18.277], [7.387, 3.892, 22.094], [5.556, 1.538, 18.811], [9.134, 5.041, 22.523], [5.476, 4.07, 18.483], [0.386, 3.89, 22.1], [2.202, 1.551, 18.944], [5.634, 2.601, 22.466], [2.077, 8.595, 14.964], [0.386, 0.107, 20.706], [0.387, 5.356, 20.707], [2.134, 2.6, 22.471], [9.137, 6.475, 20.994], [3.876, 7.886, 20.511], [9.696, 3.882, 15.786], [3.884, 5.36, 20.706], [9.172, 1.45, 18.836], [0.533, 6.479, 16.681], [5.707, 0.257, 17.194], [1.935, 10.168, 16.427], [0.799, 6.348, 13.257], [1.976, 3.805, 15.525], [0.017, 9.194, 16.526], [2.568, 9.784, 13.397], [0.285, 7.582, 14.729], [7.448, 6.865, 17.062], [0.511, 2.556, 15.261], [4.362, 9.172, 13.659], [6.736, 3.087, 14.103], [3.748, 6.949, 16.96], [4.022, 8.151, 15.306], [8.934, 6.691, 15.086], [9.618, 9.001, 13.685], [8.52, 8.508, 12.189], [8.06, 2.796, 15.333]]}, "run_times": ["melt and quench of 2 cells with the learned potential PET-MAD, 64 runs (161 atoms): 1,972 to 5,791 s each on 4 vCPUs (AMD EPYC, Intel Xeon).", "r²SCAN relaxation, 128 runs (161 atoms): 85 to 767 s each on 16 vCPUs (AMD EPYC, Intel Xeon).", "HSE06 single point, 4 runs (161 atoms): 411 to 1,130 s each on 16 vCPUs (AMD EPYC, Intel Xeon)."]}